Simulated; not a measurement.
{"film": "amorphous Hf₂Si₂O₅N₂", "guest": "Ti", "charge": "0", "method": "Plane-wave PAW DFT in our DFT code, at Γ, in fixed periodic cells with one added atom of the guest. Many starts were proposed by a learned potential, and r²SCAN found every structure here, with a cutoff of 330 eV, coarse grids and a held total spin. Energies are single points at those structures, with a free spin and the program's search for lower electronic states, in r²SCAN, r²SCAN+rVV10 and PBEsol at 570 eV, and in HSE06 and DD-PBE0 at 510 eV. (The cutoffs are smooth, and the program's warnings quote their upper ends, 10% higher.) Another method may prefer another site, spin or path than r²SCAN's. DD-PBE0 is PBE0 with 1/ε∞ of exact exchange, here 0.27. A full shell with a wide gap was tested for a magnetic state only in r²SCAN. There is no spin–orbit coupling, and no thermal or zero-point term. A cell's highest filled and lowest empty Kohn–Sham levels are given where they lie at the guest, shifted for its images, which can put them outside the gap.", "cells": "The film is modelled by 6 periodic cells, with no surface, which were chosen from 12 for a low energy, a wide gap and few dangling bonds. First the learned potential PET-MAD-S 1.6 quenched them from the melt at a median rate of about 70 K/ps, with springs to keep hot anions from pairing. r²SCAN, in an earlier build of our DFT code, then aged each by keeping whichever of over 100 local disturbances lowered it, and r²SCAN+rVV10 relaxed it to zero stress. This record uses 2 of them.", "check_against_measurements": "This film and charge haven't been checked. In the method's main check, which it missed, singly charged ions' barriers in SiO₂ and As₂Se₃ were about a quarter too low. Six looser comparisons were from 56% too low to 31% too high, and four disputed or doubtful measurements were missed by factors of 2 to 9.", "known_errors": "Cells' barriers scatter by a median 21% of their mean. A missed chain leaves a barrier too high, and a missed site too low. Searched twice as hard from another seed, 11 barriers under 2.8 eV moved by a mean of 7% (37% at worst). Higher ones are usually too high: 11 moved by a mean of 12% (39% at worst), mostly downwards. The RPA, at r²SCAN's structures, differed from 113 full shells' barriers by a mean of 4%, and VASP's r²SCAN from 14 barriers by 1%. In cells four times as large, 9 barriers at charge +1 moved by a mean of 1.4%, and 3 other saddles weren't found again. Real films have rarer and deeper traps, and other defects, than a few small cells do.", "film_alone": {"atoms_in_a_cell": {"Hf": 20, "N": 20, "O": 50, "Si": 20}, "density_g_per_cm3": 6.31, "r²SCAN_permittivity_at_Γ_as_a_median_of_three_cells": {"static": 11.9, "optical": 3.76}, "gap_at_Γ_eV": {"r²SCAN": 3.48, "r²SCAN+rVV10": 3.44, "PBEsol": 3.03, "HSE06": 4.38, "DD-PBE0": 5.3}}, "definitions": "A cell's barrier is the highest top on the lowest chain of hops found that takes the guest from its lowest site to a site at least 10 Å away, and counts from the lowest site. The search, in r²SCAN, pulled the guest from the low sites in many directions, ran elastic bands between some of them, converged the saddles that mattered, and relaxed to both sides of each. The other methods were run only at the first site and r²SCAN's one or two highest tops, so they can miss their own highest. It's that atom's own barrier, with no field and no other defect. The charge is the whole cell's, and the barrier has no correction for its images. The film's strain energy is that of its atoms as they stand, with the guest taken away, over the untouched film. Its lasting change compares the last site with the first, each emptied and relaxed. Two of the film's atoms count as bonded up to 0.33 Å over their covalent radii's sum, unless both are Si, Ge, B or P and they share two or more N, O or C neighbours. A bond is listed as broken or made only if their distance also changes by over 0.5 Å, and a metal's contacts with metals, Si or Ge aren't listed.", "this_charge's_mean_energy_over_the_stablest_at_mid-gap_eV": {"r²SCAN": 1.77, "HSE06": 2.32}, "mean_barrier_eV": {"r²SCAN": 3.15, "r²SCAN+rVV10": 3.2, "PBEsol": 3.09, "HSE06": 3.24, "DD-PBE0": 3.27}, "methods_spread_percent_of_r²SCAN's": 6, "methods_agree_on_the_cells'_order": true, "rates": {"about": "log₁₀ of the rate a second of such a move, from each method's mean barrier, with an assumed prefactor of 10¹³ a second, no field, and the film and the charge unchanged. An error of 0.2 eV is 1.5 powers of ten at 400 °C.", "100 °C": {"r²SCAN": -29.5, "r²SCAN+rVV10": -30.2, "PBEsol": -28.7, "HSE06": -30.8, "DD-PBE0": -31.2, "r²SCAN's_slowest_and_fastest_cells": [-30.7, -28.5]}, "400 °C": {"r²SCAN": -10.6, "r²SCAN+rVV10": -11.0, "PBEsol": -10.1, "HSE06": -11.3, "DD-PBE0": -11.5, "r²SCAN's_slowest_and_fastest_cells": [-11.2, -10.0]}}, "by_cell": {"cell 1": {"search": "9 paths that a learned potential proposed, 620 pulls (38 of them drawing together atoms of the film that had lost a bond) and 22 bands met 279 sites and 57 converged saddles, in 25,111 force calls, of which the last 7,572 gained little or nothing.", "barrier_eV": {"r²SCAN": 3.07, "r²SCAN+rVV10": 3.12, "PBEsol": 3.09, "HSE06": 3.19, "DD-PBE0": 3.23}, "r²SCAN": {"lowest_site": {"film's_bonds_changed": {"broken": {"Hf–O": 3, "Hf–N": 2, "Si–O": 1}, "made": {"Hf–N": 2, "Hf–O": 6}}, "neighbours_Å": "O 1.99, O 2.09, N 2.12, O 2.27, N 2.75", "guest's_Bader_charge_e": 1.6, "cell's_moment_μB": 2.0, "guest's_Hirshfeld_moment_μB": 1.49, "highest_filled_level": {"over_the_film's_valence_edge_eV": 2.32, "share_on_the_guest": 0.67}, "film's_strain_energy_eV": 5.88, "atoms_within_3.6_Å_of_the_guest_xyz": "O -0.87 1.74 0.40; O 2.05 0.42 -0.02; N -1.32 0.01 -1.65; O 0.92 -1.92 0.79; N -2.22 -1.58 0.35; Si -1.99 -1.56 -1.37; O 1.49 -1.57 -2.05; Hf 2.62 -1.54 -0.47; Hf -0.82 -2.95 0.78; O -0.83 -2.80 -1.33; Si -0.55 0.42 -3.16; O -0.84 -1.84 2.65; N 1.64 0.16 2.92; Hf -2.41 2.07 -1.38; Hf 2.48 2.32 -0.77; Si -1.44 3.00 1.23"}, "highest_top": {"distance_from_the_lowest_site_Å": 6.4, "film's_bonds_changed_since_then": {"broken": {"Hf–N": 2, "Hf–O": 4}, "made": {"Hf–N": 2, "Hf–O": 2, "Si–O": 1}}, "neighbours_Å": "O 2.30, N 2.30, O 2.35, O 2.42, O 2.47, Si 2.55, O 2.64, Hf 2.66", "guest's_Bader_charge_e": 1.23, "cell's_moment_μB": 2.0, "guest's_Hirshfeld_moment_μB": 1.92, "highest_filled_level": {"over_the_film's_valence_edge_eV": 2.81, "share_on_the_guest": 0.7}, "film's_strain_energy_eV": 1.92, "atoms_within_3.6_Å_of_the_guest_xyz": "O -0.76 1.75 -1.28; N 1.91 -0.51 1.17; O -1.07 -0.30 2.08; O 1.53 -1.06 -1.55; O 2.03 1.20 -0.75; Si 2.49 -0.36 -0.39; O -1.82 -1.90 0.06; Hf 0.37 -1.97 1.75; N -1.04 2.36 1.36; Si -2.01 1.05 1.85; Si -0.71 2.99 -0.16; N -3.01 0.64 0.50; O -2.39 -0.06 -2.33; Si -3.23 -1.05 0.36; Si -1.96 1.46 -2.41; Si 1.76 2.63 -1.41"}, "hops": [{"top_eV": 2.14, "neighbours_at_the_top_Å": "O 2.02, O 2.19, O 2.20, O 2.27, N 2.30, N 2.81", "next_site_eV": 1.38, "neighbours_there_Å": "O 1.99, O 2.04, N 2.13, O 2.21", "guest_moves_Å": 1.3, "film's_largest_move_Å": 1.6, "lesser_sites_passed": 2}, {"top_eV": 3.02, "neighbours_at_the_top_Å": "O 2.15, O 2.20, O 2.21, O 2.23, O 2.56, O 2.57, O 2.67", "next_site_eV": 1.87, "neighbours_there_Å": "O 2.08, O 2.10, O 2.15, O 2.17, O 2.27, Si 2.43", "guest_moves_Å": 3.0, "film's_largest_move_Å": 0.8, "lesser_sites_passed": 3}, {"top_eV": 2.21, "top_is": "the highest point of a pull or a band, as no saddle converged", "neighbours_at_the_top_Å": "O 2.08, O 2.08, O 2.09, O 2.24, O 2.27, Si 2.49", "next_site_eV": 1.87, "neighbours_there_Å": "O 1.91, O 2.06, O 2.17, O 2.17, O 2.34", "guest_moves_Å": 0.3, "film's_largest_move_Å": 1.0}, {"top_eV": 2.75, "neighbours_at_the_top_Å": "O 1.97, O 2.30, O 2.34, Si 2.57, O 2.70, O 2.79, N 2.85, Hf 2.85, Hf 3.14", "next_site_eV": 1.74, "neighbours_there_Å": "O 2.11, O 2.20, N 2.28, O 2.35, O 2.41, Hf 3.18", "guest_moves_Å": 2.4, "film's_largest_move_Å": 0.8}, {"top_eV": 3.07, "neighbours_at_the_top_Å": "O 2.30, N 2.30, O 2.35, O 2.42, O 2.47, Si 2.55, O 2.64, Hf 2.66", "next_site_eV": 1.45, "neighbours_there_Å": "O 2.12, O 2.13, O 2.29, O 2.29, N 2.37, O 2.42, N 2.57", "guest_moves_Å": 4.8, "film's_largest_move_Å": 0.4, "lesser_sites_passed": 2}, {"top_eV": 2.96, "neighbours_at_the_top_Å": "O 2.01, O 2.10, O 2.21, O 2.27, N 2.47", "next_site_eV": 1.0, "neighbours_there_Å": "O 1.96, O 2.05, N 2.07, O 2.14, O 2.35", "guest_moves_Å": 3.7, "film's_largest_move_Å": 2.0, "lesser_sites_passed": 5}], "film's_bonds_changed_at_the_end": {"broken": {"Hf–N": 3, "Hf–O": 7}, "made": {"Hf–O": 4, "Hf–N": 3, "Si–O": 1}}, "lasting_change_in_the_film_eV": 0.45}}, "cell 2": {"search": "5 paths that a learned potential proposed, 525 pulls (47 of them drawing together atoms of the film that had lost a bond) and 18 bands met 268 sites and 50 converged saddles, in 20,726 force calls, of which the last 7,573 gained little or nothing.", "barrier_eV": {"r²SCAN": 3.24, "r²SCAN+rVV10": 3.28, "PBEsol": 3.1, "HSE06": 3.29, "DD-PBE0": 3.31}, "r²SCAN": {"lowest_site": {"film's_bonds_changed": {"broken": {"Hf–O": 2, "Si–N": 1, "Si–O": 1}, "made": {"Hf–O": 2, "Si–O": 1}}, "neighbours_Å": "N 1.88, O 1.92, O 2.18, O 2.18, O 2.18, O 2.65", "guest's_Bader_charge_e": 1.92, "cell's_moment_μB": 2.0, "guest's_Hirshfeld_moment_μB": 0.82, "highest_filled_level": {"over_the_film's_valence_edge_eV": 1.94, "share_on_the_guest": 0.68}, "film's_strain_energy_eV": 8.65, "atoms_within_3.6_Å_of_the_guest_xyz": "N 0.00 0.67 -1.75; O -1.72 0.84 0.06; O 0.45 1.73 1.24; O -0.97 -1.92 0.36; O 1.43 -1.63 0.24; O 0.35 -0.98 2.44; Si 0.43 -2.37 1.33; Hf -1.87 1.50 -2.00; Si 1.06 0.44 -3.02; Hf 1.95 0.98 2.44; Hf -1.86 2.52 1.09; Si -1.48 -2.94 -0.90; O 2.56 0.62 -2.30; O 3.17 -0.35 1.55"}, "highest_top": {"distance_from_the_lowest_site_Å": 2.7, "film's_bonds_changed_since_then": {"broken": {"Hf–O": 2, "Si–N": 1, "Si–O": 1}, "made": {"Hf–O": 2, "Si–N": 2, "Si–O": 1}}, "neighbours_Å": "O 2.07, O 2.14, O 2.22, O 2.29, O 2.36, Hf 2.73, O 2.86, N 2.88", "guest's_Bader_charge_e": 1.38, "cell's_moment_μB": 4.0, "guest's_Hirshfeld_moment_μB": 1.81, "highest_filled_level": {"over_the_film's_valence_edge_eV": 2.62, "share_on_the_guest": 0.56}, "film's_strain_energy_eV": 3.05, "atoms_within_3.6_Å_of_the_guest_xyz": "O -0.69 1.49 1.26; O -1.35 -1.31 1.00; O 1.64 -1.29 -0.75; O 1.99 1.13 -0.01; O -1.34 0.63 -1.83; Hf 1.36 1.20 2.03; Hf -2.33 -1.27 -0.80; O 0.19 -0.29 2.84; N -0.65 -2.62 -1.03; Si 2.78 -0.09 -0.78; Si 0.68 -2.12 -1.89; Hf -2.01 0.03 2.24; O -3.38 0.06 0.42; N 0.55 -1.09 -3.22; Si -1.32 2.23 -2.39; N 0.08 3.05 -1.83"}, "hops": [{"top_eV": 1.56, "neighbours_at_the_top_Å": "N 1.88, O 1.92, O 2.11, O 2.15, O 2.21, O 2.63", "next_site_eV": 0.01, "neighbours_there_Å": "N 1.93, O 1.94, O 2.08, O 2.19, O 2.19, O 2.45", "guest_moves_Å": 0.2, "film's_largest_move_Å": 1.3, "lesser_sites_passed": 2}, {"top_eV": 3.06, "neighbours_at_the_top_Å": "O 1.93, N 2.03, O 2.07, O 2.12, O 2.39, O 2.82", "next_site_eV": 1.37, "neighbours_there_Å": "O 1.96, O 2.03, O 2.09, O 2.10, O 2.37, N 2.76", "guest_moves_Å": 0.7, "film's_largest_move_Å": 1.8}, {"top_eV": 3.24, "neighbours_at_the_top_Å": "O 2.07, O 2.14, O 2.22, O 2.29, O 2.36, Hf 2.73, O 2.86, N 2.88", "next_site_eV": 1.84, "neighbours_there_Å": "O 2.00, O 2.01, O 2.05", "guest_moves_Å": 4.6, "film's_largest_move_Å": 0.8, "lesser_sites_passed": 5}, {"top_eV": 3.02, "neighbours_at_the_top_Å": "O 1.96, O 2.02, O 2.28, Hf 2.77", "next_site_eV": 1.52, "neighbours_there_Å": "O 2.05, O 2.05, O 2.14, N 2.24, O 2.36", "guest_moves_Å": 2.3, "film's_largest_move_Å": 0.3, "lesser_sites_passed": 3}, {"top_eV": 2.98, "neighbours_at_the_top_Å": "O 2.10, O 2.10, N 2.24, O 2.31, O 2.59", "next_site_eV": 1.38, "neighbours_there_Å": "O 2.08, O 2.13, N 2.20, O 2.29, O 2.69", "guest_moves_Å": 1.8, "film's_largest_move_Å": 1.5, "lesser_sites_passed": 3}, {"top_eV": 2.86, "neighbours_at_the_top_Å": "N 2.16, O 2.35, N 2.51, N 2.61, O 2.63, Hf 2.65", "next_site_eV": 2.8, "neighbours_there_Å": "N 2.13, O 2.17, N 2.44, N 2.67, Hf 2.68", "guest_moves_Å": 5.0, "film's_largest_move_Å": 1.9, "lesser_sites_passed": 5}], "film's_bonds_changed_at_the_end": {"broken": {"Hf–O": 3, "Hf–N": 1, "Si–O": 1}, "made": {"Hf–O": 4, "Si–N": 1, "Si–O": 1}}, "lasting_change_in_the_film_eV": 0.26}}}, "doubts": ["Some of these results are doubtful; see the notes after them."], "notes_on_the_results": {"doubts": ["At the lowest site in cell 2, in r²SCAN, r²SCAN+rVV10, PBEsol and HSE06, an electron lies in the film, away from the guest.", "At the lowest site in cell 2, in DD-PBE0, much of the spin lies in the film, away from the guest.", "At the lowest site in cell 2, the state in PBEsol has a moment of about 0 μB, but the structure was found with 2.", "At the highest top in cell 2, in r²SCAN, r²SCAN+rVV10, PBEsol and HSE06, an electron lies in the film, away from the guest.", "At the highest top in cell 2, in DD-PBE0, much of the spin lies in the film, away from the guest.", "At the highest top in cell 2, the state in r²SCAN, r²SCAN+rVV10, PBEsol, HSE06 and DD-PBE0 has a moment of about 4 μB, but the structure was found with 2."]}, "run_times": ["further relaxations at one charge, in r²SCAN at the searches' cutoff, in our DFT code, 2 runs (111 atoms): 165 to 239 s each on one H100.", "a stretch of the search for hops, in r²SCAN at the searches' cutoff, in our DFT code, 6 runs (111 atoms): 1,269 to 4,251 s each on one H100.", "searches for saddles and their ends with a learned potential, and not DFT, 4 runs (111 atoms): 424 to 727 s each on one shared H100.", "saddles from proposed paths, in r²SCAN at the searches' cutoff, in our DFT code, 2 runs (111 atoms): 326 to 864 s each on one H100.", "bands that could complete a lower chain, in r²SCAN at the searches' cutoff, in our DFT code, 2 runs (111 atoms): 24 to 126 s each on one H100.", "single points in r²SCAN, with the search for lower states, in our DFT code, 8 runs (110 to 111 atoms): 104 to 1,952 s each on 8 vCPUs (AMD EPYC 9755).", "single points in r²SCAN, then r²SCAN+rVV10, then PBEsol, with the search for lower states, in our DFT code, 6 runs (111 atoms): 393 to 876 s each on 8 vCPUs (AMD EPYC 9755).", "single points in HSE06, then DD-PBE0, with the search for lower states, in our DFT code, 6 runs (111 atoms): 44 to 69 s each on one H100.", "relaxations of the film with the guest taken out, in r²SCAN at the searches' cutoff, in our DFT code, 2 runs (110 atoms): 453 to 561 s each on 4 vCPUs (AMD EPYC 9755)."]}